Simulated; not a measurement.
{"formula": "CrSb2F", "space_group": "I4/mmm", "property": "relaxed structure and formation energy", "method": {"name": "r²SCAN", "program": "dft", "known_error": "On magnetic metals in our tests, it missed measured formation enthalpies by 0.08 eV per atom and volumes by 2% on average. Its competing phases and elements may have used any of our builds. Put on one zero, their energies agreed within 0.13 meV per atom in nine of ten, but about one magnetic run in fifty ended in another state."}, "notes": ["A learned potential took the relaxation's first steps, and DFT finished it. No distortion of lower symmetry was looked for, except any that an order of spins or orbitals brings, so the crystal may be unstable against one.", "The values with spin–orbit coupling rest on a further run, with no atom moved and the spins started along c. All the others leave it out.", "The hull is built from a list of measured and predicted phases of these elements, in the same method. Most of those were relaxed by a learned potential and then loosely by DFT, which in a few left the potential's cell as it was.", "In our tests the cohesive energies of 22 transition metals missed by 0.4 eV per atom on average, and a compound carries its elements' errors in proportion.", "The states at the Fermi level are averaged over about 0.1 eV.", "r²SCAN can give a metal moments that are too large, or that the real one lacks, and can choose the wrong order."], "caution": "Some of these results are doubtful; see the notes after them.", "structure": {"cell": {"a": 4.499, "c": 7.215}, "sites": [["Cr", "2a", 0, 0, 0], ["Sb", "4d", 0, 0.5, 0.25], ["F", "2b", 0, 0, 0.5]], "relaxed_in": "r²SCAN", "before_relaxation": {"source": "a calculated one from the Alexandria database", "space_group": "Fm-3m", "cell": {"a": 6.762}, "sites": [["Cr", "4a", 0, 0, 0], ["Sb", "8c", 0.25, 0.25, 0.25], ["F", "4b", 0.5, 0.5, 0.5]]}}, "values": {"formation_energy_eV_per_atom": -0.49, "energy_above_hull_meV_per_atom": 594, "cohesive_energy_eV_per_atom": 2.85, "band_gap_eV": 0.0, "states_at_fermi_level_per_eV_per_atom": 0.22, "unenhanced_sommerfeld_coefficient_mJ_per_K2_per_mol_of_atoms": 0.51, "density_g_per_cm3": 7.15, "volume_Å3_per_atom": 18.26, "magnetic_order": "antiferromagnetic", "kind_of_order_is_decided_in_this_method": true, "net_moment_μB_per_formula_unit": 0.0, "formation_energy_with_spin_orbit_eV_per_atom": -0.491, "band_gap_with_spin_orbit_eV": 0.0, "states_at_fermi_level_with_spin_orbit_per_eV_per_atom": 0.21, "dimensions_of_bonding": 3, "is_polar": false, "nearest_neighbours_Å": {"Cr–Sb": 2.88, "Sb–F": 2.88}, "neighbours": {"Cr": "8 Sb at 2.88 Å", "Sb": "4 Cr at 2.88 Å, 4 F at 2.88 Å and 4 Sb at 3.18 Å [SbF₄ tetrahedron, angles 103 to 113°]", "F": "8 Sb at 2.88 Å [FSb₈ cube]"}, "lowest_mixture_of_other_formulas": [{"formula": "CrF3", "space_group": "R-3c", "share_of_atoms": 0.333, "formation_energy_eV_per_atom": -3.105, "structure_is_from": "the Materials Project"}, {"formula": "CrSb", "space_group": "P6_3/mmc", "share_of_atoms": 0.333, "formation_energy_eV_per_atom": -0.147, "structure_is_from": "the Materials Project"}, {"formula": "Sb", "share_of_atoms": 0.333}], "energy_above_that_mixture_meV_per_atom": 594}, "notes_on_the_results": {"notes": ["The crystal's relaxation began in space group Fm-3m with 4 atoms in the primitive cell, and didn't keep that symmetry.", "Through its 4 F, Sb shares edges with 6 Sb, and corners with 16 Sb (Sb–F–Sb 103 to 180°). That count leaves out Cr.", "The formation energy is relative to antiferromagnetic bcc Cr, rhombohedral Sb and F₂ molecules.", "Another structure of this formula, one from Alexandria in space group Fm-3m, lies 7 meV per atom above the crystal.", "Against the structure on which the magnetic orders were first compared, the lowest one's relaxation strains the crystal by up to 8.3%.", "Its electrons could fill whole bands, but these overlap the next by at least 1.04 eV."]}, "run_times": {"relaxation_and_ground_state": ["The learned potential PET-OMat, first guess at the structure, which DFT may not use (4 atoms): 10 s on 4 vCPUs (AMD EPYC).", "r²SCAN single point, 7 runs (spin-polarised): from 6 s (4 atoms, 5×5×5 k-mesh) to 13 s (8 atoms, 432 k-points, light settings) on 4 vCPUs (AMD EPYC), summing to 63 s.", "r²SCAN single point, 2 runs (16 atoms, 216 k-points, spin-polarised, light settings): 9 to 10 s each on 16 vCPUs (AMD EPYC).", "r²SCAN relaxation (4 atoms, 8×8×8 k-mesh, spin-polarised, 6 steps): 11 s on 4 vCPUs (AMD EPYC).", "r²SCAN relaxation, 10 runs (spin-polarised): from 9 s (8 atoms, 256 k-points, 2 steps) to 20 s (8 atoms, 640 k-points, 4 steps) on 16 vCPUs (AMD EPYC), summing to 2.5 min.", "r²SCAN single point with band energies (8 atoms, 1,372 k-points, bands at 160 k-points, spin-polarised): 15 s on 16 vCPUs (AMD EPYC).", "r²SCAN single point with density of states (8 atoms, 128 k-points, 1,024-point k-mesh for the density of states, spin-polarised): 10 s on 16 vCPUs (AMD EPYC).", "r²SCAN+SOC single point with density of states (8 atoms, 128 k-points, 1,024-point k-mesh for the density of states): 20 s on 16 vCPUs (AMD EPYC).", "Together these used 62 vCPU-minutes."]}}